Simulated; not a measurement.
{"formula": "CuAl3P2Se2", "space_group": "P-4m2", "property": "point defect", "of": {"defect": "Cu on Al's site", "site": ["Al", "1d", 0, 0, 0.5]}, "method": {"name": "r²SCAN supercell at one k-point, searched from several starting structures in PBEsol, corrected for its size, and set against HSE06's band edges", "program": "VASP 6.6.1, with our DFT code for the band edges and the permittivity, and pydefect 0.10.1 for the correction"}, "notes": ["Where Cu has a partly filled d or f shell, its levels are less sure, since r²SCAN misplaces such a shell.", "Only the nearest neighbours are listed, so longer bonds may be left out.", "The remaining notes are on the crystal's structure and ground state.", "r²SCAN puts Cu's and Ag's filled d levels too high, so such a compound's gap is typically 0.6 to 1.1 eV too narrow, and can close."], "caution": "Some of these results are doubtful; see the notes after them.", "structure": {"cell": {"a": 3.891, "c": 11.126}, "sites": [["Cu", "1a", 0, 0, 0], ["Al", "1d", 0, 0, 0.5], ["Al", "2f", 0.5, 0.5, 0.2558], ["P", "2g", 0, 0.5, 0.3773], ["Se", "2g", 0, 0.5, 0.8731]], "relaxed_in": "r²SCAN", "starting_structure": "a calculated one, made by putting other elements into a structure from the Materials Project or the Crystallography Open Database and relaxing it with the learned potential PET-OMat"}, "values": {"host_band_gap_eV": 1.91, "stable_charges": [-1, -2], "further_charges_may_be_stable": true, "transition_levels": [{"charges": "-1/-2", "above_valence_band_eV": null, "below_conduction_band_eV": null}], "formation_energy_with_fermi_level_at_valence_band_top_eV": {"-1": null, "-2": 2.73}, "formation_energy_with_fermi_level_in_mid_gap_eV": 0.83, "growth_for_these_energies": {"favours_the_defect": "most", "chemical_potentials_from_elements_at_0_K_eV": {"Cu": -0.08, "Al": -1.27}, "in_equilibrium_with": ["the phases into which the crystal would decompose, in its place", "solid AlP from the Materials Project", "solid Cu₂P from Alexandria", "solid CuP₂ from the Materials Project"]}, "opposite_growth": {"chemical_potentials_from_elements_at_0_K_eV": {"Cu": 0.0, "Al": -1.03}, "in_equilibrium_with": ["the phases into which the crystal would decompose, in its place", "elemental Cu", "solid CuAlSe₂ from the Materials Project", "solid CuAl₅Se₈ (structure by analogy)"], "adds_to_formation_energy_eV": 0.17}}, "ground_state": {"method": "r²SCAN", "program": "our DFT code", "energy_above_hull_meV_per_atom": 6, "magnetic_order": "none"}, "notes_on_the_results": {"notes": ["Charges from 0 to −4 were calculated, in a supercell of 64 atoms whose images lie 11.0 Å apart. There, at one mean-value k-point, away from Γ, VASP relaxed 15 defect structures with PBEsol, and then, with r²SCAN, the best at each charge that the defect held. A relaxation stops, often at its first step in the second functional, once it is predicted to gain under 4 meV more in the first or 8 meV in the second, and that gain is counted. One that runs out of steps may have up to 50 meV left. The size correction (after Kumagai and Oba) uses a static permittivity of 9.1 to 9.2 by axis. Of two sites it is on the one that is lowest at a charge of −2, by 0.32 eV in PBEsol. Its other charges were started only there, and on another site its levels may differ.", "Aligned by the mean electrostatic potential, HSE06's valence-band top lies 0.67 eV below r²SCAN's, and its conduction-band bottom 0.03 eV above r²SCAN's, whose gap is 1.20 eV with the supercell's settings. Unless it is said below, a deep level stays put while those edges move, so its depth changes by that edge's shift.", "The level (−1/−2) isn't settled: at a charge of −1, no state was found that holds its hole, but with a calculated band mass of 1.1 free-electron masses that would be bound too tightly for a hydrogen-like model. It isn't known whether the defect can turn positive.", "At a charge of −2, it has 4 P at 2.31 Å, where Al had 4 P at 2.38 Å.", "These energies put the crystal 6 meV per atom above its competing phases of other formulas, which is within the functional's error, so it is taken as level with them, which narrows the chemical potentials' range or fixes them.", "These further numbers aren't settled. With a calculated band mass of 1.1 free-electron masses, a hydrogen-like model would bind the hole at a charge of −1 by roughly 0.73 eV, though it doesn't hold for so tight an orbit.", "Whether a charge more positive than −1 is stable isn't known, since that turns on an energy that this method can't give.", "These numbers aren't settled, and are only for information. With the Fermi level at the valence-band top, the formation energy came out at 2.30 eV or less at a charge of 0 and 2.48 eV or less at −1. A bound isn't a run's energy, but that of the next charge with a weakly bound carrier added.", "With the Fermi level less than 0.54 eV below the conduction-band bottom its energy is below zero, so it would form until it had pushed the Fermi level back."], "on_the_method": {"known_error": "This sort of defect wasn't checked systematically, but donors' levels deeper than 0.1 eV were 0.4 eV from measured ones on average, and anion vacancies' 0.6 eV; formation energies were 0.5 eV off for Schottky and Frenkel pairs, nearly all in halides, and a like calculation of neutral oxygen vacancies was 0.8 eV off."}}, "run_times": {"this_property": ["Our DFT code, r²SCAN single point (8 atoms, 50 k-points): 7 s on 4 vCPUs (AMD EPYC).", "Our DFT code, HSE06 single point with band energies (8 atoms, 147 k-points, bands at 3 k-points): 71 s on 16 vCPUs (AMD EPYC).", "Our DFT code, r²SCAN single point with band energies (8 atoms, 128 k-points, bands at 4 k-points): 8 s on 4 vCPUs (AMD EPYC).", "Our DFT code, r²SCAN DFPT Γ-point phonons, permittivity and Born charges with their ground state (8 atoms, 128 k-points, further k-points of its own for the field's response): 35 s on 16 vCPUs (AMD EPYC).", "pydefect, finite-size charge corrections, 13 runs: 2 to 3 s each on 4 vCPUs, summing to 29 s.", "Its runs, timed or not, include those on the perfect crystal, and any on an element, but not those behind its hull of competing phases."]}}